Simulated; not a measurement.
{"property": "XPS core-level shifts at a defect", "host": "wurtzite ZnO", "formula": "ZnO", "space_group": "P6_3mc", "defect": "Cu on a site of Zn next to a vacancy of O", "symbol": "Cu_Zn–v_O(+1)", "charge": 1, "series": ["Core-level shifts of the host's atoms around a guest on a site of Zn next to a vacancy of O in wurtzite ZnO"], "method": "Every value is calculated by DFT, and not measured, in the plane-wave PAW program VASP 6.6.1. The cell has 140 sites, on a lattice from r²SCAN in our DFT code, with one mean-value k-point, a cutoff of 410 eV, a finer grid for the density than usual and the PAW files Cu, O and Zn. The start is the lowest state of this charge in an earlier search of many sites, shapes and spins, in r²SCAN and HSE06. Its relaxation is in the meta-GGA r²SCAN, as a closed shell. That state's bonds, charges and core levels are used to choose at most three atoms, within 5.5 Å of the defect. On that structure, r²SCAN, the screened hybrid HSE06 and the GGA PBEsol give each one's binding energy as the difference of two total energies (ΔSCF), without and with a whole core hole. Its electron leaves the cell, the valence electrons relax, and the atoms and the other core electrons are held. The hole has no spin, and there is no spin–orbit coupling. Such an energy holds a constant of the PAW file, so only its shift is given, from a reference in the same supercell. Our own code aligns each cell with the perfect one by its far atoms' core levels, and takes out the potential of a charged defect's images, as Kumagai and Oba's point charges (Phys. Rev. B 89, 195205) in the crystal's calculated static permittivity. Bader charges are from critic2, with the smooth valence density summed in the whole density's basins, so they can differ from all-electron ones. The warm-ups start from neutral atoms' density, which in a charged cell draws a harmless warning from VASP's mixer (BRMIX).", "definitions": "A positive shift is to a higher binding energy. It's that between two peaks of one sample, with one Fermi level, in the limit of few defects. A defect that moves the Fermi level also moves all the peaks together, which isn't counted. A charged defect's own potential is counted, with no screening by free carriers or by a nearby defect of the other sign. The initial-state part is from the Kohn–Sham core level in the ground state, and the screening part is the rest, which is negative where the electrons screen the hole better than at the reference. The final state is the one that an SCF with a closed shell reached, and there are no satellites, widths or intensities. Few atoms lie beside a dilute defect, so a shift doesn't show that its peak could be seen. A small v is a vacancy.", "lab_check": "This method missed its lab check, whose mark was a mean miss of 25%. On 36 shifts of a host's atom with one or two known bonds changed, r²SCAN's mean miss was 0.63 eV, or 56% of the measured shifts' mean size (59% in HSE06 and 52% in PBEsol). Of the 34 that were measured at 0.3 eV or more, it gave 33 the right sign and 1 almost no shift, but it gave the smaller shift of Si–H in silicon the wrong sign. All are lines of O, C, Si, Ge or As, so no metal's line was checked, and none was measured at a lone defect in a bulk crystal. They are of the same bond at a surface, at an interface or in a film, where its strain, screening and charge differ. Our shift was too large in 13 of the 14 where our defect was charged (mostly O–H), and too small in 15 of the 22 where it was neutral. On 6 shifts between two forms of a guest, mostly in heavily doped or implanted samples, r²SCAN's mean miss was 2.55 eV (89%), with every sign right. Most of that miss is from two shifts in SiO₂ between forms of opposite charge, which it made about 2.5 times too large.", "known_error": "In our tests in r²SCAN, a cell about twice as large moved 35 shifts at 16 charged defects by a mean 0.02 eV (1.5% of their mean size) and at most 0.08, and 12 shifts at 6 neutral ones by a mean 0.04 eV (6%) and at most 0.15, at a deep defect in silicon. A cutoff of 600 eV with harder PAW files for the light elements moved 20 shifts by a mean 0.01 eV (0.7%). Like atoms' core levels in the perfect cells differ by up to 0.04 eV, and mostly by under 0.01, so a shift of under 0.1 eV means little. Searching 61 defects again, with three times the random moves, found a lower state at 7 of their 183 stable charges (4%).", "notes": ["Cu's own line isn't given, as no lone form of Cu was calculated as its reference."], "lines": [{"line": "O 1s", "atom": "O2", "which": "the O whose bonds the defect changes most, or one of several such, which is on or near a site of its own, 1.9 Å from the nearest part of the defect", "neighbours_in_r²SCAN": "1 Cu at 1.88 Å and 3 Zn at 1.93 to 1.98 Å", "Bader_charge_in_r²SCAN_e": -1.24, "against": "the line of O in the perfect crystal", "note": "With the hole the far atoms feel only part of the charge that they do of a hole in the perfect crystal (72% in PBEsol). So some charge may have fallen towards that hole, or another final state may lie close by, and this shift is less sure.", "shift_eV": {"r²SCAN": 0.19, "HSE06": 0.11, "PBEsol": 0.25}, "agreement_between_methods": "The three methods agree on the sign. They span 0.14 eV, or 76% of their mean size.", "parts_in_r²SCAN_eV": {"initial_state": 0.33, "screening": -0.14}, "alignment_and_images_included_in_r²SCAN_eV": 0.33, "reference_sites_in_r²SCAN": [{"neighbours": "4 Zn at 1.97 to 1.98 Å", "Bader_charge_e": -1.27}]}, {"line": "Zn 2p", "atom": "Zn6", "which": "the Zn whose bonds the defect changes most, or one of several such, which is on or near a site of its own, 2.4 Å from the nearest part of the defect", "neighbours_in_r²SCAN": "3 O at 1.89 to 1.90 Å", "Bader_charge_in_r²SCAN_e": 1.2, "against": "the line of Zn in the perfect crystal", "shift_eV": {"r²SCAN": 1.26, "HSE06": 1.4, "PBEsol": 1.18}, "agreement_between_methods": "The three methods agree on the sign. They span 0.22 eV, or 17% of their mean size.", "parts_in_r²SCAN_eV": {"initial_state": 1.53, "screening": -0.27}, "alignment_and_images_included_in_r²SCAN_eV": 0.32, "reference_sites_in_r²SCAN": [{"neighbours": "4 O at 1.97 to 1.98 Å", "Bader_charge_e": 1.27}]}, {"line": "O 1s", "atom": "O18", "which": "of the O at and around the defect, the one with the largest initial-state shift, which is on or near a site of its own, 3.2 Å from the nearest part of the defect", "neighbours_in_r²SCAN": "4 Zn at 1.90 to 2.01 Å", "Bader_charge_in_r²SCAN_e": -1.26, "against": "the line of O in the perfect crystal", "shift_eV": {"r²SCAN": 0.62, "HSE06": 0.69, "PBEsol": 0.59}, "agreement_between_methods": "The three methods agree on the sign. They span 0.10 eV, or 16% of their mean size.", "parts_in_r²SCAN_eV": {"initial_state": 0.67, "screening": -0.05}, "alignment_and_images_included_in_r²SCAN_eV": 0.31, "reference_sites_in_r²SCAN": [{"neighbours": "4 Zn at 1.97 to 1.98 Å", "Bader_charge_e": -1.27}]}], "structure_in_r²SCAN": {"shape": "One Cu lies 0.49 Å from a 4-fold site of Zn, with 3 O at 1.88 to 2.16 Å. A 4-fold site of O is empty, 2.38 Å from the Cu.", "largest_force_eV_per_Å": 0.01, "triplet_above_the_closed_shell_at_this_structure_and_k_point_eV": 1.12, "nearest_and_most_shifted_atoms": {"columns": "atom, x, y and z (Å from the defect's middle), Bader charge (e), and initial-state shift (eV; O 1s and Zn 2p) from its own site in the perfect crystal, or for one of the defect's own atoms from its reference", "rows": ["Cu1 -1.010 0.585 0.231 +0.65 –", "O2 -2.291 -0.712 -0.246 -1.24 +0.33", "O3 -0.539 2.347 -0.242 -1.24 +0.32", "O4 -0.611 0.361 2.341 -1.25 -0.08", "Zn5 2.934 0.562 0.521 +1.20 +1.53", "Zn6 0.978 -2.829 0.528 +1.20 +1.53", "Zn7 0.975 -0.570 -2.636 +1.20 +1.40", "Zn8 -3.838 0.335 0.403 +1.27 +0.29", "Zn9 -2.219 3.164 0.411 +1.27 +0.28", "Zn10 -0.597 2.240 -2.197 +1.28 +0.28", "Zn11 -2.236 -0.610 -2.204 +1.28 +0.29", "O12 -0.651 0.375 -2.880 -1.26 +0.57", "Zn13 0.960 -0.558 2.968 +1.27 +0.27", "O14 2.625 0.363 -2.826 -1.26 +0.66", "Zn15 -2.194 -0.573 2.970 +1.27 +0.13", "O16 1.001 -2.465 -2.829 -1.26 +0.66", "O17 2.624 -3.371 -0.250 -1.26 +0.67", "O18 4.230 -0.590 -0.253 -1.26 +0.67", "O19 -0.635 -3.424 -0.255 -1.26 +0.64"]}, "primitive_cell_Å": ["3.2354 0.0000 0.0000", "-1.6177 2.8020 0.0000", "0.0000 0.0000 5.2115"], "supercell_matrix": [[2, 4, -1], [1, -3, -1], [-4, -3, -1]], "nearest_image_Å": 12.4}, "run_times": ["r²SCAN relaxation in VASP, with core levels and a triplet's single point (139 atoms): 2,827 s on 16 vCPUs (AMD EPYC).", "r²SCAN relaxation of the perfect cell in VASP, with core levels (140 atoms): 606 s on 16 vCPUs (AMD EPYC).", "r²SCAN single point in VASP, and its Bader charges in critic2, 2 runs (139 to 140 atoms): 504 to 525 s each on 16 vCPUs (AMD EPYC).", "r²SCAN single points without a core hole and with each, in VASP, from a semilocal warm-up, 3 runs (139 to 140 atoms): 648 to 1,536 s each on 16 vCPUs (AMD EPYC).", "HSE06 single point without a core hole, in VASP, from a semilocal warm-up, 2 runs (139 to 140 atoms): 999 to 1,935 s each on 16 vCPUs (AMD EPYC, Intel Xeon).", "HSE06 single point with a core hole, in VASP, from a semilocal warm-up, 5 runs (139 to 140 atoms): 1,057 to 2,477 s each on 16 vCPUs (AMD EPYC, Intel Xeon).", "PBEsol single points without a core hole and with each, in VASP, from a semilocal warm-up, 3 runs (139 to 140 atoms): 512 to 1,474 s each on 16 vCPUs (AMD EPYC).", "PBEsol single point without a core hole, in VASP, from a semilocal warm-up (140 atoms): 241 s on 16 vCPUs (AMD EPYC)."]}